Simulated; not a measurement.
{"formula": "TaO2At", "space_group": "Cmcm", "property": "refractive index and optical absorption", "method": {"name": "r²SCAN with spin–orbit coupling, by independent particles, with the shift that would give HSE06's gap without the coupling, and without excitons, local fields or phonons", "program": "dft", "known_error": "In our tests it missed 15 measured gaps of compounds of Tl, Pb or Bi by 0.4 eV on average, mostly too low, and eight refractive indices were 4% too high."}, "notes": ["Each transition is smeared by 0.1 eV, which limits how well an onset is placed.", "The onsets share the error of HSE06's gap. We have no test on such crystals, and in our tests on other compounds of early transition metals HSE06 was usually wider than the measured gap, mostly an edge of absorption, by 0.4 to 1.0 eV.", "The remaining notes are on the crystal's structure and ground state.", "Nearly all the compounds of At from which the hull is built are copies of like elements' compounds, so a missing competing phase is likelier than usual.", "Spin–orbit coupling, left out unless a result names it, is strong in At. In our r²SCAN tests it raised four astatides' formation energies by 0.2 eV per At atom, lowered KAtF₄'s by as much, and narrowed the astatides' gaps by up to 0.9 eV.", "The ground state's two gaps alone don't show whether spin–orbit coupling has inverted the bands."], "caution": "Some of these results are doubtful; see the notes after them.", "values": {"refractive_index_at_long_wavelengths": 2.76, "electronic_permittivity": 7.64, "refractive_index_at_589_nm": 2.76, "refractive_index_at_589_nm_by_polarisation": {"along a": 2.78, "along b": 2.88, "along c": 2.66}, "birefringence_at_long_wavelengths": 0.027, "birefringence_at_589_nm": 0.226, "abbe_number": null, "onset_of_direct_absorption_at_1_per_μm_eV": 1.28, "onset_above_band_gap_eV": 0.4, "onset_of_direct_absorption_at_10_per_μm_eV": 1.64, "direct_absorption_at_589_nm_per_μm": 14, "efficiency_of_an_ideal_solar_cell_0.5_μm_thick_by_direct_absorption_percent": 22.8}, "structure": {"cell": {"a": 3.85, "b": 21.5, "c": 3.814}, "sites": [["Ta", "4c", 0, 0.0639, 0.25], ["O", "4c", 0, 0.5706, 0.25], ["O", "4c", 0, 0.9688, 0.25], ["At", "4c", 0, 0.8259, 0.25]], "relaxed_in": "r²SCAN+rVV10", "starting_structure": "a guess, made by putting other elements into another crystal's structure, with its cell estimated from like compounds, by learned potentials and a fit to DFT's volumes"}, "ground_state": {"method": "r²SCAN+rVV10", "program": "dft", "energy_above_hull_meV_per_atom": 0, "magnetic_order": "none"}, "notes_on_the_results": {"notes": ["Every transition is moved up by 0.50 eV, which without the coupling would make the least direct gap 1.32 eV, as in HSE06. The coupling narrows r²SCAN's least direct gap by 0.42 eV, to 0.40 eV, which the shift makes 0.90 eV. It narrows r²SCAN's band gap by 0.01 eV, and the same change turns the 0.89 eV in HSE06 into 0.87 eV.", "Direct absorption that is under 1 per μm, but can still matter in a thick piece, begins at the least direct gap of 0.90 eV.", "Some polarisation reaches 1 per μm at 0.93 eV, and at 1.43 eV all of them do, a spread of 0.50 eV. By axis, it is first reached at 0.93 eV along a, 1.43 eV along b and 1.26 eV along c. In between, the strongest absorption falls back to 0.99 per μm, at 1.16 eV.", "Up to 8 eV, the mean ε₂, smoothed by 0.1 eV, has peaks of 3.9 at 1.8 eV, 6.6 at 5.0 eV and 5.9 at 6.9 eV.", "Light of 589 nm lies above the direct gap, so the index there is the real part of a complex one, which we haven't tested and which can change fast with the wavelength. The mean index doesn't rise from 656 nm to 486, where it is 2.83 and 2.69, so it has no Abbe number.", "Sunlight (AM1.5G) offers 52.1 mA/cm² above the band gap of 0.87 eV, of which a film 500 nm thick on a mirror, with no reflection at its front, absorbs 42.5. With only the radiative loss of a perfect absorber with that gap, a film's efficiency would be 22.8%. That is as uncertain as the absorption near the edge.", "Without the coupling, by the same functional and shift, absorption would reach 1 per μm at 1.40 eV, which is 0.51 eV above its band gap of 0.89 eV; the spread between polarisations would be 0.19 eV; at 589 nm the absorption would be 11 per μm and the index 2.77; a film's efficiency would be 18.1%.", "Local fields would lower the index and the absorption most for light polarised perpendicular to its layers. In our tests on four layered semiconductors, that index less the one within the layers was 0.2 to 0.6 too high, so a large birefringence may be half the real one, and a small one many times too small or of the wrong sign. The shift exceeds the unshifted direct gap with the coupling, so the strength of the absorption near the edge is uncertain.", "The remaining notes are on the crystal's structure and ground state.", "In r²SCAN+rVV10, a gap as narrow as this crystal's is often half the real one, or less."]}, "run_times": {"this_property": ["r²SCAN single point, 2 runs (8 atoms): 7 s (60 k-points) and 16 s (240 k-points) on 4 vCPUs (Intel Xeon).", "r²SCAN single point with band energies, 3 runs (8 atoms, 128 k-points): from 14 s (bands at 7 k-points) to 31 s (bands at 148 k-points) on 4 vCPUs (Intel Xeon), summing to 63 s.", "HSE06 single point with band energies (8 atoms, 100 k-points, bands at 4 k-points): 26 s on 16 vCPUs (Intel Xeon).", "HSE06 single point (8 atoms, 100 k-points): 13 s on 16 vCPUs (AMD EPYC).", "r²SCAN+SOC single point with band energies (8 atoms, 96 k-points, with a search for the band edges over many further k-points): 1.8 min on 16 vCPUs (Intel Xeon).", "r²SCAN+SOC ground state and band symmetries (8 atoms, 8×8×8 k-mesh): 1.7 min on 16 vCPUs (Intel Xeon).", "r²SCAN+SOC single point with independent-particle optics (8 atoms, 270 k-points, 7,290-point k-mesh for the optics, 84 empty bands): 21 min on 32 vCPUs (Intel Xeon).", "r²SCAN single point with independent-particle optics (8 atoms, 270 k-points, 7,290-point k-mesh for the optics, 42 empty bands): 3.5 min on 16 vCPUs (Intel Xeon).", "r²SCAN single point with independent-particle optics (8 atoms, 243 k-points, 42 empty bands, k·p interpolation between the k-points): 5.0 min on 4 vCPUs (Intel Xeon).", "Together these used 14 vCPU-hours."]}}